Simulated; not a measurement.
{"material": "amorphous As₁₁Ge₁₁Se₆₂Te₁₆", "family": "infrared chalcogenide glasses", "design": {"base": "Se", "second": "Te", "second_percent": 16, "third": "Ge", "third_percent": 11, "fourth": "As", "fourth_percent": 11}, "nominal_atomic_percent": {"As": 11.0, "Ge": 11.0, "Se": 62.0, "Te": 16.0}, "method": "One cell of this glass, which learned potentials quenched from the melt and DFT then relaxed. One cell's values scatter about the glass's. The melts were cooled under a load, which was chosen to bring six trial glasses near their measured densities. So fast a quench leaves more disorder than a real glass has, and the composition may really crystallise or unmix. VASP then calculated the cells in r²SCAN+rVV10 at one k-point, without spin. A cell counts as relaxed if no force is over 0.15 eV/Å. A learned potential proposes how the ions follow a strain or a field, and directions in which it slides are pinned. That can leave one cell's modulus a fifth too high. The moduli are Voigt's averages, an upper bound. Neighbours are counted within 0.4 Å of the sum of their covalent radii but not across four-membered rings, and their means are over the atoms. The mean bond length averages each kind of bond's median. The formation energy is from the elements' crystals and molecules, whose runs had their own cutoff and k-meshes, with no correction. The electrons' responses are plain r²SCAN's. The spectrum is of independent electrons on a finer mesh, with the empty bands raised by HSE06's shift. Tauc's line is fitted where α is 100,000 to 400,000 per cm. The index is at 1550 nm, from that spectrum alone. The index leaves out the defects' absorption, below the Tauc gap or under 0.25 eV in r²SCAN. A nearly gapless cell's index can be a fifth from the others'.", "check_against_measurements": {"summary": "Against measurements on chalcogenide films and glasses, this method's mean error, and its root-mean-square error in a change, were: density 3% low and 4% (32 cases, and 1 with no value); Young's modulus 14% low and 20% (32 cases); index 7% high and 11% (18 cases); dielectric constant κ 4% high and 24% (8 cases, and 2 with no value); Tauc gap 22% low and 29% (27 cases). Over amorphous materials of all sorts, they were 1% high and 2% for 50 bond lengths, and 1% high and 13% for 53 coordination numbers. Between like materials the Tauc gap did no better than predicting no change. There were too few cases to judge dielectric constant κ. No formation energy or thermal conductivity was compared.", "properties": {"density": {"bar": "met", "least_change_taken_as_resolved": "10%"}, "Young's modulus": {"bar": "missed, with an error in a change of 20%, against a bar of 13% and 44% for predicting no change", "least_change_taken_as_resolved": "22%"}, "refractive index": {"bar": "missed, with an error in a change of 11%, against a bar of 3.5% and 22% for predicting no change", "least_change_taken_as_resolved": "13%"}, "mean bond length": {"bar": "missed, with an error in a change of 2.7% among films, against a bar of 2% and 22% for predicting no change", "least_change_taken_as_resolved": "4%"}, "mean coordination number": {"bar": "missed, with an error in a change of 13% (15% among films), against a bar of 10% and 69% for predicting no change", "least_change_taken_as_resolved": "17%"}}, "failed": {"Tauc gap, between like materials": "an error in a change of 29%, against a bar of 9% and 24% for predicting no change"}}, "atoms_in_the_cell": {"As": 12, "Ge": 11, "Se": 63, "Te": 16}, "density_g_per_cm3": 4.544, "youngs_modulus_gpa": 15.667, "mean_coordination": 2.392, "mean_bond_length_angstrom": 2.458, "formation_energy_ev_per_atom": -0.044, "static_dielectric_constant": 11.123, "refractive_index": 2.853, "tauc_gap_ev": 1.325, "bulk_modulus_gpa": 12.376, "shear_modulus_gpa": 6.077, "electronic_dielectric_constant": 7.806, "hse06_gap_between_levels_at_gamma_ev": 1.34, "failures": [], "structure_from_the_learned_potential": {"cubic_cell_side_angstrom": 14.692, "positions_angstrom": {"As": [[13.754, 10.778, 1.656], [5.215, 4.823, 6.585], [5.644, 6.114, 9.991], [3.875, 9.059, 1.367], [4.672, 2.126, 3.893], [13.037, 3.355, 5.085], [4.35, 13.137, 3.831], [14.201, 1.102, 14.49], [3.897, 14.645, 13.831], [8.691, 1.069, 14.304], [12.439, 13.43, 7.647], [9.16, 3.238, 3.303]], "Ge": [[3.075, 12.445, 8.811], [11.042, 1.042, 2.143], [5.877, 2.799, 13.504], [3.8, 0.52, 6.858], [13.677, 11.533, 5.152], [12.051, 8.116, 0.067], [11.745, 0.4, 11.752], [1.913, 12.681, 12.372], [2.59, 2.616, 0.903], [13.115, 12.273, 11.814], [6.478, 11.065, 2.635]], "Se": [[5.54, 14.006, 5.77], [4.255, 7.415, 8.479], [14.173, 6.172, 12.639], [7.652, 7.52, 10.215], [6.217, 9.435, 0.915], [10.046, 4.389, 6.716], [2.262, 0.294, 12.07], [12.333, 2.146, 13.291], [14.665, 12.151, 13.617], [14.463, 10.51, 7.204], [14.296, 8.638, 0.712], [10.324, 1.382, 4.385], [5.043, 1.407, 8.614], [2.471, 5.503, 11.487], [13.203, 10.342, 10.381], [7.371, 10.872, 11.857], [3.794, 7.39, 3.16], [11.072, 13.034, 12.75], [0.419, 3.91, 4.062], [10.454, 12.946, 8.988], [14.008, 1.342, 6.006], [13.203, 4.777, 7.095], [13.254, 0.259, 1.912], [0.368, 3.304, 0.325], [6.387, 3.256, 5.169], [11.315, 9.914, 13.411], [2.579, 0.265, 1.198], [3.791, 12.216, 13.723], [3.843, 10.855, 7.284], [6.311, 6.91, 5.855], [10.63, 3.237, 1.358], [3.539, 3.208, 13.479], [9.596, 6.168, 8.197], [12.205, 5.912, 13.962], [6.829, 2.106, 0.843], [1.625, 11.382, 10.382], [12.234, 1.132, 7.558], [4.729, 10.766, 4.188], [6.013, 13.336, 2.08], [6.79, 4.674, 8.422], [10.34, 8.055, 1.719], [6.079, 6.888, 3.561], [8.645, 12.702, 7.514], [6.449, 1.185, 11.797], [1.856, 14.136, 7.746], [9.391, 14.21, 1.274], [3.741, 3.922, 2.525], [2.799, 2.097, 5.417], [13.453, 5.379, 10.574], [1.372, 11.147, 2.277], [1.295, 3.123, 8.642], [8.663, 10.954, 3.588], [9.096, 4.296, 12.82], [5.147, 13.073, 9.782], [9.928, 1.245, 10.442], [13.643, 14.256, 10.553], [9.955, 3.59, 10.758], [0.559, 5.889, 6.853], [12.966, 9.791, 3.727], [6.813, 4.857, 12.722], [14.442, 7.474, 5.308], [7.329, 14.151, 13.12], [11.713, 12.829, 5.456]], "Te": [[9.756, 10.544, 1.277], [3.592, 3.396, 9.729], [3.525, 7.146, 14.276], [0.898, 12.918, 4.043], [11.567, 7.852, 7.988], [14.534, 6.11, 2.995], [14.36, 2.973, 10.593], [3.108, 9.137, 12.398], [11.058, 9.003, 10.936], [10.178, 5.444, 4.376], [8.153, 10.212, 7.536], [2.248, 7.586, 10.182], [7.411, 8.441, 12.594], [1.821, 9.365, 6.225], [5.751, 10.557, 9.851], [10.295, 9.269, 5.977]]}}, "structure_relaxed_by_dft": {"cubic_cell_side_angstrom": 14.713, "positions_angstrom": {"As": [[13.84, 10.793, 1.67], [5.213, 4.976, 6.528], [5.754, 6.277, 9.971], [3.986, 9.064, 1.302], [4.709, 2.117, 3.901], [13.089, 3.404, 5.04], [4.334, 12.951, 3.83], [14.211, 0.99, 14.622], [3.874, 14.617, 13.879], [8.69, 1.098, 14.373], [12.482, 13.472, 7.675], [9.131, 3.303, 3.276]], "Ge": [[3.062, 12.508, 8.799], [11.041, 1.016, 2.192], [5.83, 2.828, 13.548], [3.756, 0.49, 6.806], [13.73, 11.527, 5.181], [12.11, 8.115, 0.038], [11.756, 0.414, 11.825], [1.837, 12.69, 12.361], [2.568, 2.565, 0.932], [13.056, 12.247, 11.774], [6.587, 10.958, 2.636]], "Se": [[5.506, 14.038, 5.669], [4.421, 7.609, 8.479], [14.329, 6.178, 12.707], [7.815, 7.567, 10.226], [6.357, 9.263, 0.96], [10.088, 4.376, 6.624], [2.198, 0.296, 12.156], [12.334, 2.062, 13.461], [14.611, 12.068, 13.577], [14.541, 10.551, 7.248], [14.353, 8.666, 0.673], [10.283, 1.451, 4.414], [4.915, 1.307, 8.671], [2.65, 5.566, 11.374], [13.134, 10.336, 10.305], [7.396, 10.96, 11.869], [3.787, 7.266, 2.992], [10.996, 13.027, 12.664], [0.5, 4.071, 4.134], [10.438, 13.088, 8.972], [14.067, 1.365, 5.942], [13.124, 4.803, 7.082], [13.243, 0.178, 2.036], [0.311, 3.204, 0.474], [6.377, 3.305, 5.208], [11.324, 9.882, 13.399], [2.585, 0.22, 1.268], [3.725, 12.204, 13.706], [3.899, 10.947, 7.292], [6.352, 6.998, 5.699], [10.622, 3.193, 1.336], [3.465, 3.133, 13.481], [9.565, 6.05, 8.187], [12.372, 5.892, 14.038], [6.794, 2.179, 0.872], [1.539, 11.461, 10.329], [12.35, 1.174, 7.559], [4.886, 10.621, 4.238], [5.96, 13.178, 2.024], [6.687, 4.636, 8.432], [10.402, 8.086, 1.695], [5.992, 6.597, 3.437], [8.704, 12.778, 7.414], [6.478, 1.251, 11.853], [1.8, 14.119, 7.642], [9.391, 14.218, 1.298], [3.764, 3.903, 2.49], [2.819, 2.128, 5.386], [13.555, 5.42, 10.631], [1.431, 11.179, 2.265], [1.202, 2.987, 8.704], [8.778, 10.949, 3.553], [9.033, 4.313, 13.058], [5.104, 13.206, 9.799], [9.977, 1.405, 10.563], [13.639, 14.278, 10.596], [10.04, 3.722, 11.03], [0.538, 5.826, 7.017], [13.058, 9.77, 3.75], [6.773, 4.873, 12.725], [14.48, 7.53, 5.564], [7.339, 14.216, 13.17], [11.774, 12.835, 5.473]], "Te": [[9.834, 10.603, 1.219], [3.604, 3.463, 9.503], [3.53, 7.164, 14.209], [0.924, 12.909, 4.059], [11.476, 7.842, 8.047], [14.586, 6.3, 3.178], [14.367, 2.994, 10.706], [2.936, 9.191, 12.411], [11.015, 8.96, 10.897], [10.134, 5.535, 4.322], [8.216, 10.298, 7.574], [2.307, 7.685, 10.165], [7.198, 8.54, 12.533], [1.861, 9.348, 6.31], [5.779, 10.685, 9.837], [10.275, 9.196, 5.965]]}}, "run_times": ["melt and quench on a learned NEP in LAMMPS, and an anneal on PET-MAD-S 1.6, 6 runs (98 to 102 atoms): 1,117 to 1,176 s each on 4 vCPUs (AMD EPYC).", "r²SCAN+rVV10 relaxation in VASP, 6 runs (98 to 102 atoms): 499 to 1,774 s each on 16 vCPUs (AMD EPYC).", "r²SCAN response to a field in VASP, 4 runs (98 to 102 atoms): 2,394 to 2,899 s each on 16 vCPUs (AMD EPYC).", "r²SCAN+rVV10 force constants in VASP, 4 runs (98 to 102 atoms): 573 to 830 s each on 16 vCPUs (AMD EPYC).", "r²SCAN+rVV10 elastic constants in VASP, 6 runs (98 to 102 atoms): 970 to 3,338 s each on 16 vCPUs (AMD EPYC, Intel Xeon).", "HSE06 levels in VASP, 4 runs (98 to 102 atoms): 164 to 298 s each on 16 vCPUs (AMD EPYC).", "r²SCAN optical spectrum in VASP, 4 runs (98 to 102 atoms): 467 to 1,035 s each on 16 vCPUs (AMD EPYC, Intel Xeon)."]}